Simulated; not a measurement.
{"formula": "Ca2AuAl3", "space_group": "P6_3/mmc", "property": "plasma frequency and Fermi velocity", "method": {"name": "r²SCAN", "program": "The DFT code and BoltzTraP2 26.3.1", "known_error": "In our tests on 28 metals, its plasma frequencies missed the measured ones by 13% in the median and were mostly too high, most of all in the magnets Fe and FeSn, at 1.7 and 2.6 times the measured."}, "notes": ["BoltzTraP2 interpolated the bands from 1122 irreducible k-points. The sums over the Fermi surface are at 300 K, without spin–orbit coupling. The plasma frequency is Drude's, unscreened. All electrons are taken to have one mean free path λ, which isn't calculated. Correlations that make electrons heavier are left out."], "values": {"plasma_frequency_eV": 2.76, "rms_fermi_velocity_1e5_m_per_s": 4.66, "resistivity_times_mean_free_path_1e-16_ohm_m2": 32.4, "lowest_plasma_frequency_eV": 2.64, "highest_plasma_frequency_eV": 2.82, "resistivity_times_mean_free_path_along_best_axis_1e-16_ohm_m2": 32.1, "resistivity_times_mean_free_path_along_worst_axis_1e-16_ohm_m2": 32.6}, "structure": {"cell": {"a": 5.644, "c": 8.906}, "sites": [["Ca", "4f", "1/3", "2/3", 0.0619], ["Au", "2a", 0, 0, 0], ["Al", "6h", 0.8319, 0.6638, 0.25]], "relaxed_in": "r²SCAN", "starting_structure": "a calculated one from the Alexandria database"}, "ground_state": {"method": "r²SCAN", "program": "dft", "energy_above_hull_meV_per_atom": 10, "magnetic_order": "none"}, "notes_on_the_results": {"notes": ["The plasma frequency is 2.82 eV in the ab plane and 2.64 along c, with a root mean square of 2.76. On their own k-mesh, these sums have 0.28 states per eV and atom at the Fermi level.", "The resistivity times λ is 32.6 × 10⁻¹⁶ Ω m² in the ab plane and 32.1 along c, with a harmonic mean of 32.4."]}, "run_times": {"this_property": ["r²SCAN single point with band energies (12 atoms, 245 k-points, bands at 40 k-points): 24 s on 4 vCPUs (AMD EPYC).", "r²SCAN single point with band energies, 8 runs (12 atoms, 245 k-points): from 8 s (bands at 180 k-points) to 24 s (bands at 1,122 k-points) on 16 vCPUs, summing to 1.9 min.", "BoltzTraP2, band interpolation and Boltzmann transport, 5 runs (12 atoms, 6 bands): from 3 s (40 irreducible k-points) to 13 s (1,122 irreducible k-points) on 4 vCPUs (AMD EPYC), summing to 28 s.", "Together these used 34 vCPU-minutes."]}}